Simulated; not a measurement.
{"material": "amorphous Zn₄₀Si₃₃B₂₇ oxide", "family": "silicate glasses and oxynitrides", "design": {"base": "Zn", "second": "B", "second_percent": 27, "third": "Si", "third_percent": 33, "fourth": null, "fourth_percent": 0, "nitrogen": 0}, "nominal_atomic_percent": {"B": 10.95, "O": 59.43, "Si": 13.39, "Zn": 16.23}, "method": "One cell of this glass, which learned potentials quenched from the melt and DFT then relaxed. One cell's values scatter about the glass's. Springs kept the hot anions from pairing. So fast a quench leaves more disorder than a real glass has, and the composition may really crystallise or unmix. VASP then calculated the cells in r²SCAN+rVV10 at one k-point, without spin. A cell counts as relaxed if no force is over 0.15 eV/Å. A learned potential proposes how the ions follow a strain or a field, and directions in which it slides are pinned. That can leave one cell's modulus a fifth too high. The moduli are Voigt's averages, an upper bound. Neighbours are counted within 1.32 times the cation's usual distance to its three nearest anions, and their means are over the cations. The mean bond length averages each kind of bond's median. The formation energy is from the elements' crystals and molecules, whose runs had their own cutoff and k-meshes, with no correction. The electrons' responses are plain r²SCAN's. The spectrum is of independent electrons on a finer mesh, with the empty bands raised by HSE06's shift. Tauc's line is fitted where α is 30,000 to 200,000 per cm, and no gap is given where it ends well below the cells' lowest transitions. The index is at 633 nm, from ε∞ in a finite field, with that spectrum's dispersion.", "check_against_measurements": {"summary": "Against measurements on dense films and bulk glasses of oxides and oxynitrides, this method's mean error, and its root-mean-square error in a change, were: density 1% low and 5% (45 cases); Young's modulus 18% low and 21% (29 cases); index 1% high and 3% (34 cases); dielectric constant κ 3% low and 37% (76 cases); Tauc gap 13% low and 23% (31 cases, and 1 with no value). Over amorphous materials of all sorts, they were 1% high and 2% for 50 bond lengths, and 1% high and 13% for 53 coordination numbers. No formation energy or thermal conductivity was compared.", "properties": {"density": {"bar": "met", "least_change_taken_as_resolved": "12%"}, "Young's modulus": {"bar": "missed, with an error in a change of 21% (23% among films), against a bar of 11% and 64% for predicting no change", "least_change_taken_as_resolved": "26%"}, "refractive index": {"bar": "missed, with an error in a change of 4.1% among films, against a bar of 3.5% and 19% for predicting no change", "least_change_taken_as_resolved": "7%"}, "dielectric constant κ": {"bar": "missed, with an error in a change of 37% (45% among films), against a bar of 15% and 90% for predicting no change", "least_change_taken_as_resolved": "57%"}, "Tauc gap": {"bar": "missed, with an error in a change of 23%, against a bar of 9% and 39% for predicting no change", "least_change_taken_as_resolved": "26%"}, "mean bond length": {"bar": "missed, with an error in a change of 2.7% among films, against a bar of 2% and 22% for predicting no change", "least_change_taken_as_resolved": "4%"}, "mean coordination number": {"bar": "missed, with an error in a change of 13% (15% among films), against a bar of 10% and 69% for predicting no change", "least_change_taken_as_resolved": "17%"}}}, "atoms_in_the_cell": {"B": 12, "O": 60, "Si": 13, "Zn": 16}, "density_g_per_cm3": 3.423, "youngs_modulus_gpa": 60.916, "mean_coordination": 3.878, "mean_bond_length_angstrom": 1.718, "formation_energy_ev_per_atom": -2.367, "static_dielectric_constant": 7.222, "refractive_index": 1.651, "tauc_gap_ev": 4.818, "bulk_modulus_gpa": 46.091, "shear_modulus_gpa": 23.801, "electronic_dielectric_constant": 2.682, "hse06_gap_between_levels_at_gamma_ev": 4.502, "failures": [], "structure_from_the_learned_potential": {"cubic_cell_side_angstrom": 10.86, "positions_angstrom": {"B": [[8.044, 9.997, 0.461], [5.631, 6.781, 8.619], [0.625, 5.944, 1.862], [9.487, 2.806, 6.029], [1.501, 6.224, 7.156], [4.039, 4.605, 0.787], [9.033, 10.381, 2.737], [3.52, 7.341, 4.133], [8.959, 8.012, 7.434], [0.376, 0.333, 9.0], [8.333, 3.912, 0.678], [6.872, 4.802, 7.791]], "O": [[6.449, 3.501, 7.689], [6.55, 7.338, 2.29], [2.286, 0.268, 3.089], [3.233, 6.029, 3.858], [5.515, 10.275, 3.356], [6.341, 0.225, 5.72], [0.878, 2.248, 1.067], [3.954, 4.104, 8.328], [1.193, 0.942, 8.178], [6.023, 3.294, 3.653], [5.963, 5.842, 7.664], [0.079, 9.824, 8.923], [3.782, 5.783, 0.237], [10.161, 2.874, 7.222], [8.989, 7.374, 6.266], [6.788, 9.985, 0.067], [2.825, 8.565, 9.987], [10.512, 1.014, 10.008], [1.982, 6.941, 8.378], [0.823, 1.513, 4.924], [0.629, 6.619, 0.663], [9.244, 1.617, 5.42], [0.865, 7.104, 6.206], [2.397, 2.815, 3.312], [5.288, 1.672, 1.667], [5.418, 2.746, 10.03], [0.217, 6.633, 2.958], [10.188, 0.467, 3.101], [4.587, 7.626, 8.31], [4.777, 7.806, 4.249], [8.013, 5.194, 0.38], [4.566, 1.593, 7.742], [2.511, 8.291, 4.26], [9.53, 7.464, 8.672], [4.261, 3.623, 5.718], [0.446, 5.183, 7.542], [9.042, 4.005, 5.48], [8.62, 9.304, 7.767], [3.313, 0.999, 5.363], [6.382, 6.861, 9.762], [9.461, 3.303, 0.16], [3.128, 3.537, 0.857], [2.639, 5.593, 6.513], [1.959, 3.154, 7.014], [3.905, 9.412, 1.384], [9.504, 8.998, 2.822], [8.155, 10.646, 3.869], [1.233, 9.578, 0.931], [2.737, 9.357, 7.333], [6.478, 5.852, 4.523], [8.54, 10.764, 1.474], [0.689, 3.408, 9.462], [10.591, 9.973, 5.393], [8.189, 5.071, 8.026], [7.59, 3.182, 1.577], [2.922, 0.339, 10.533], [7.096, 8.556, 4.659], [8.999, 9.157, 10.653], [1.013, 4.64, 1.995], [5.265, 4.43, 1.435]], "Si": [[3.088, 8.203, 8.4], [3.26, 4.144, 6.865], [2.758, 9.733, 0.304], [9.53, 9.102, 9.157], [6.034, 3.033, 2.031], [5.106, 2.928, 8.492], [2.276, 1.415, 4.22], [0.632, 3.543, 7.841], [1.877, 3.313, 1.866], [6.299, 7.335, 3.852], [6.695, 10.223, 4.45], [10.351, 0.606, 4.751], [10.763, 2.509, 10.564]], "Zn": [[5.666, 10.481, 1.459], [9.182, 8.624, 4.702], [7.487, 4.195, 4.462], [5.125, 1.648, 5.8], [1.352, 6.463, 4.462], [1.376, 9.007, 5.957], [4.22, 1.606, 0.011], [0.787, 0.331, 1.84], [8.275, 6.166, 9.624], [4.714, 4.799, 4.293], [2.88, 0.646, 7.378], [9.532, 5.532, 6.694], [2.179, 6.533, 10.388], [10.801, 8.299, 1.644], [6.195, 6.323, 0.772], [3.632, 9.737, 3.314]]}}, "structure_relaxed_by_dft": {"cubic_cell_side_angstrom": 10.665, "positions_angstrom": {"B": [[7.631, 10.104, 0.272], [5.651, 6.729, 8.229], [0.375, 6.003, 2.187], [9.373, 2.639, 5.951], [1.515, 6.015, 7.141], [3.88, 4.583, 1.188], [8.827, 10.24, 2.49], [3.453, 7.373, 4.064], [8.755, 7.801, 7.081], [0.193, 0.572, 8.86], [7.928, 3.952, 0.74], [6.922, 4.684, 7.586]], "O": [[6.478, 3.397, 7.406], [6.231, 7.396, 2.065], [2.241, 0.486, 2.778], [3.049, 6.102, 3.652], [5.609, 9.989, 3.269], [6.279, 0.014, 5.715], [0.652, 2.39, 1.159], [4.062, 4.04, 8.186], [1.2, 1.244, 8.273], [6.111, 2.677, 3.892], [6.06, 5.752, 7.341], [10.486, 9.972, 8.453], [4.053, 5.684, 0.421], [10.042, 2.662, 7.144], [8.856, 7.03, 6.018], [6.318, 10.065, 10.59], [3.036, 8.19, 9.918], [10.112, 1.151, 9.893], [2.018, 6.657, 8.4], [0.74, 1.179, 4.866], [0.748, 6.612, 0.992], [9.021, 1.479, 5.349], [0.872, 6.999, 6.292], [2.081, 2.954, 3.484], [4.982, 1.54, 1.74], [5.636, 2.651, 9.833], [10.622, 6.729, 3.272], [9.992, 0.456, 2.831], [4.547, 7.466, 7.875], [4.774, 7.577, 4.298], [7.62, 5.246, 0.428], [4.598, 1.526, 7.572], [2.56, 8.387, 4.295], [9.324, 7.479, 8.448], [4.291, 3.622, 5.52], [0.563, 4.918, 7.425], [9.001, 3.856, 5.38], [8.288, 9.094, 7.266], [3.397, 0.888, 4.958], [6.342, 6.948, 9.392], [9.07, 3.423, 0.18], [2.656, 3.983, 1.08], [2.677, 5.51, 6.393], [2.097, 3.01, 6.871], [3.67, 9.129, 1.538], [9.234, 8.851, 2.349], [8.195, 10.42, 3.834], [1.23, 9.629, 0.467], [2.579, 9.229, 7.434], [6.448, 5.594, 4.057], [8.063, 0.061, 1.393], [0.64, 3.472, 9.417], [10.343, 9.541, 5.09], [8.2, 4.906, 7.996], [7.24, 3.215, 1.655], [3.39, 0.124, 10.023], [7.183, 8.251, 4.421], [8.546, 9.385, 10.148], [0.446, 4.645, 2.342], [4.836, 4.172, 2.111]], "Si": [[3.076, 7.947, 8.285], [3.334, 4.062, 6.724], [2.864, 9.525, 0.214], [9.127, 9.144, 8.693], [5.801, 2.748, 2.296], [5.199, 2.838, 8.322], [2.144, 1.408, 4.111], [0.771, 3.207, 7.783], [1.504, 3.467, 2.077], [6.215, 7.151, 3.676], [6.733, 9.921, 4.422], [9.963, 0.398, 4.539], [10.393, 2.652, 10.46]], "Zn": [[5.609, 9.214, 1.514], [9.284, 8.064, 4.226], [7.402, 3.94, 4.42], [5.14, 1.569, 5.538], [1.351, 6.339, 4.578], [1.35, 8.932, 5.907], [5.078, 0.999, 10.587], [0.786, 0.435, 1.604], [8.18, 6.132, 9.465], [4.524, 4.809, 4.086], [3.024, 0.506, 8.018], [9.532, 5.314, 6.602], [2.283, 6.299, 10.431], [0.024, 8.39, 1.31], [5.913, 6.277, 0.537], [3.674, 9.987, 3.475]]}}, "run_times": ["melt and quench on the learned potential PET-MAD-S 1.6 (with VASP's single points, to correct its pressure), 6 runs (96 to 101 atoms): 2,962 to 5,077 s each on 16 vCPUs (AMD EPYC).", "r²SCAN+rVV10 relaxation in VASP, 6 runs (96 to 101 atoms): 396 to 2,403 s each on 16 vCPUs (AMD EPYC, Intel Xeon).", "r²SCAN response to a field in VASP, 4 runs (96 to 101 atoms): 776 to 1,784 s each on 16 vCPUs (AMD EPYC, Intel Xeon).", "r²SCAN response to a field in VASP (again, by damped steps, as the Born charges had missed their sum rule) (96 atoms): 1,063 s on 16 vCPUs (Intel Xeon).", "r²SCAN+rVV10 force constants in VASP, 4 runs (96 to 101 atoms): 983 to 1,750 s each on 16 vCPUs (AMD EPYC, Intel Xeon).", "r²SCAN+rVV10 elastic constants in VASP, 6 runs (96 to 101 atoms): 1,711 to 4,990 s each on 16 vCPUs (AMD EPYC, Intel Xeon).", "HSE06 levels in VASP, 4 runs (96 to 101 atoms): 137 to 244 s each on 16 vCPUs (AMD EPYC, Intel Xeon).", "r²SCAN optical spectrum in VASP, 4 runs (96 to 101 atoms): 784 to 1,802 s each on 16 vCPUs (AMD EPYC, Intel Xeon)."]}